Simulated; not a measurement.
{"formula": "Ba2RhPd3In4", "space_group": "P-4m2", "property": "Bader charges", "method": {"name": "r²SCAN, with Bader's analysis of the density", "program": "our DFT code", "known_error": "In our tests on over 100 crystals, our DFT code's and VASP's mean charges of an element differed by 0.01 e in the median, and by about 0.3 e at most, in perchlorates, where our DFT code's match a calculation with all the electrons."}, "notes": ["Sites are numbered by element in the order of the structure's list, and are given only where an element's atoms differ by 0.05 e or more.", "A Bader charge is not an oxidation state: in a salt it's usually smaller, and in an alloy it also counts how the atoms share the space.", "Our own script averages the atoms' charges, and gives any maximum of the density on a bond between two like atoms of a non-metal or metalloid to those atoms.", "Electrons between the atoms, as in an electride, count as an atom's unless the density has a maximum there."], "structure": {"cell": {"a": 4.736, "c": 10.876}, "sites": [["Ba", "2g", 0, 0.5, 0.2363], ["Rh", "1a", 0, 0, 0], ["Pd", "1b", 0.5, 0.5, 0], ["Pd", "2g", 0, 0.5, 0.6291], ["In", "1c", 0.5, 0.5, 0.5], ["In", "1d", 0, 0, 0.5], ["In", "2g", 0, 0.5, 0.8826]], "relaxed_in": "r²SCAN", "starting_structure": "a calculated one from the Alexandria database"}, "values": {"mean_charges_e": {"Ba": 1.28, "Rh": -0.84, "Pd": -0.9, "In": 0.25}, "charges_of_unlike_sites_e": {"Pd1": -0.73, "Pd2": -0.99}, "mean_basin_volumes_Å3": {"Ba": 26.6, "Rh": 24.1, "Pd": 25.4, "In": 22.6}}, "ground_state": {"method": "r²SCAN", "program": "our DFT code", "energy_above_hull_meV_per_atom": 31, "magnetic_order": "none"}, "run_times": {"this_property": ["Our DFT code, r²SCAN single point with Bader charges (10 atoms, 384 k-points): 46 s on 4 vCPUs (AMD EPYC)."]}}